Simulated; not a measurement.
{"step": "HCOOH* → HCO* + OH*", "covered_by": "I*, 6 in the cell, or 5.3 a nm²", "face": "Mo(110)", "about": "Part of a network of reactions for the thermal atomic layer deposition of Mo on itself. The slab was cut from the crystal at rev-vdW-DF2's lattice (a = 3.149 Å), and is 6.7 Å thick, with its lowest 50% of atoms held. In rev-vdW-DF2's tests of this slab with Cl, CO and an adatom, a finer k-mesh than the energies' moved an energy of adsorption by up to 0.03 eV (1.5%), a wider cell (where the site was the same) by 0.02 eV (0.8%), and more held layers by 0.02 eV (0.9%), where the percentages are of those energies' mean size. ", "method": "Plane-wave PAW DFT in our DFT code. rev-vdW-DF2 made the structures and vibrations, from starts that learned potentials proposed, and r²SCAN+rVV10, optB88-vdW and RPBE are single points on those structures. optB88-vdW is close kin to rev-vdW-DF2, so their agreement shows little. RPBE has no dispersion, so it binds large fragments too weakly, to the slab and to each other. A star marks what is adsorbed. Energies are electronic, with no zero-point energy unless they say so. PET-MAD ran with D3 dispersion. The slab is Mo64, with its lowest 32 atoms held, in a cell of 1.12 nm² by 22.5 Å, with a dipole correction. Its k-mesh is 2×2 shifted for structures and 3×3 for energies, which are extrapolated from a Gaussian smearing of 0.2 eV. Each energy had a search for lower electronic states. rev-vdW-DF2's also tested for a magnet, and the other methods have spin only where it found one. In a bond or a structure the slab's atoms are marked (s) and the layer's (l), and z is from the slab's highest atom under the layer alone. Atoms count as bonded within 1.22 times the sum of their covalent radii plus 0.1 Å, and hollows of different stacking aren't told apart. Wavenumbers are with the slab held still, so by the reduced mass the stretch of a bond to one of its atoms is too low, by up to about half where that atom is much the lighter. The layer is held still too, so the stretch of a heavy atom's bond to one of its light atoms can be several times too low. The layer's copies are spectators, and whatever the equation names is added to them. Every structure has that same count, which stay whole on the slab but are arranged anew, and its energy is taken against the layer alone, as its own search arranged it, which needn't be the lowest way. What is added can squeeze the spectators into the rest of a small cell, which can cost more than on a wide face at this coverage. Only a metal atom that is added, bare or in a complex, may bond to spectators, and not if one of its ligands is their like. Any other bond to one counts as another species, and so as another step. Whether such a layer would form, or last at a process's temperature, isn't tested here. Each reactant and product is at its lowest found, in a cell of its own with the whole layer.", "the_layer_alone_in_rev-vdW-DF2": {"copies_by_their_bonds": {"I to 3 Mo": 6}}, "search": "The learned potential PET-MAD began 18 scans and 40 guesses with the bonds half made, tried tops in 64 further arrangements of the spectators, and refined the lowest. DFT tried 3 of its lowest paths, and a lower one may exist. Moves between sites, of the spectators too, are taken to be faster than the step.", "known_errors": ["Against 15 barriers of small molecules on Ru, Rh, Ir and NiAl, derived from measurements (three are those of functionals that match molecular beams, one of them RPBE), the mean absolute error was 0.41 eV (46% of the mean size) in rev-vdW-DF2, 0.50 (55%) in r²SCAN+rVV10, 0.35 (39%) in optB88-vdW and 0.16 (18%) in RPBE. On average rev-vdW-DF2 put the 7 from the gas 0.56 eV (77%) too low, the 5 splittings on the surface 0.29 eV (31%) too low and the 3 recombinations 0.28 eV (22%) too high. In rev-vdW-DF2, 29 differences between them of over 0.2 eV (0.87 on average) were 58% off, and 86% had the right sign. So rev-vdW-DF2 missed our pass mark (0.2 eV and 25%, with differences under 50% off and 85% right in sign). RPBE met it. Trends between faces are barely tested. No measured case had a halogen, a precursor or a large ligand, or was on Mo or a silicide.", "That check is of clean faces. Among spectators only two values were checked, water's binding among O on Ru and CO's barrier to burning among O on Rh (with 0.44 of a layer, against the measured 0.5), and the mean absolute error was 0.18 eV (20% of the mean size) in rev-vdW-DF2, 0.33 (37%) in r²SCAN+rVV10, 0.18 (21%) in optB88-vdW and 0.27 (30%) in RPBE. These are too few for a pass.", "A lower arrangement may exist. A fragment that is no step's reactant has seldom had such a start.", "Of 161 random states and tops on covered faces, a search twice as long from another seed found one lower by over 0.1 eV for 29 (18%), by 1.12 eV at most, and only a higher one for 25. It found one for 1 of the 2 that had none.", "In 14 random cases with no spin in the narrower cells, VASP's r²SCAN+rVV10 gave the saddles' heights over their two ends within 0.008 eV of this program's on average (1.0% of their mean size), and 0.04 eV at worst."], "outcome": "The top is a saddle that was converged on DFT's forces, with a negative curvature along its mode. DFT relaxations from its two sides gave the structures before and after it. Those could stop at 0.05 eV/Å, so either may be a shelf and no true minimum.", "top_above_the_reactants_eV": {"covered": {"rev-vdW-DF2": 0.27, "r²SCAN+rVV10": 0.3, "optB88-vdW": 0.25, "RPBE": 0.29, "range": "0.05 eV, 18% of their mean size (0.05 eV without RPBE)"}, "clean": {"rev-vdW-DF2": 0.25, "r²SCAN+rVV10": 0.28, "optB88-vdW": 0.22, "RPBE": 0.21}}, "top_above_the_free_molecule_eV": {"covered": {"rev-vdW-DF2": -0.57, "r²SCAN+rVV10": -0.78, "optB88-vdW": -0.56, "RPBE": 0.76, "range": "1.54 eV, 231% of their mean size (0.22 eV without RPBE)", "signs": "differ, but only by RPBE's"}, "clean": {"rev-vdW-DF2": -1.44, "r²SCAN+rVV10": -1.65, "optB88-vdW": -1.5, "RPBE": -0.46}}, "top_above_the_products_eV": {"covered": {"rev-vdW-DF2": 1.51, "r²SCAN+rVV10": 1.65, "optB88-vdW": 1.48, "RPBE": 1.39, "range": "0.26 eV, 17% of their mean size (0.17 eV without RPBE)"}, "clean": {"rev-vdW-DF2": 1.75, "r²SCAN+rVV10": 1.91, "optB88-vdW": 1.72, "RPBE": 1.6}}, "reaction_energy_eV": {"covered": {"rev-vdW-DF2": -1.24, "r²SCAN+rVV10": -1.35, "optB88-vdW": -1.23, "RPBE": -1.1, "range": "0.25 eV, 20% of their mean size (0.12 eV without RPBE)", "signs": "agree"}, "clean": {"rev-vdW-DF2": -1.5, "r²SCAN+rVV10": -1.63, "optB88-vdW": -1.49, "RPBE": -1.39}}, "rise_of_the_top_from_the_clean_face_eV": {"rev-vdW-DF2": 0.87, "r²SCAN+rVV10": 0.87, "optB88-vdW": 0.94, "RPBE": 1.22, "range": "0.35 eV, 36% of their mean size (0.07 eV without RPBE)", "signs": "agree"}, "rates": {"about": "By transition-state theory, at kT/h over the highest in free energy of the top and the two sides, with no tunnelling, diffusion or count of equivalent paths. Where two fragments meet, a constant is per site, and is to be multiplied by both coverages. The adsorbate's atoms vibrate harmonically on a rigid slab, with imaginary modes and those under 50 cm⁻¹ raised to that, which understates the entropy of what is loosely bound. They leave out the layer's own vibrations and the entropy of its arrangements.", "°C": [200, 300, 400], "forward": {"rev-vdW-DF2_zero_point_change_to_the_top_eV": -0.06, "rev-vdW-DF2_prefactor_over_the_top_at_300_°C_per_s": "8.6e+12", "log10_rate_constant_per_s": {"rev-vdW-DF2": [10.7, 11.1, 11.5], "r²SCAN+rVV10": [10.3, 10.8, 11.2], "optB88-vdW": [10.8, 11.3, 11.6], "RPBE": [10.4, 10.9, 11.3], "range": [0.5, 0.5, 0.4], "range_without_RPBE": [0.5, 0.5, 0.4]}}, "backward": {"rev-vdW-DF2_zero_point_change_to_the_top_eV": 0.0, "rev-vdW-DF2_prefactor_over_the_top_at_300_°C_per_s": "7.8e+12", "log10_rate_constant_per_s": {"rev-vdW-DF2": [-3.2, -0.4, 1.6], "r²SCAN+rVV10": [-4.8, -1.7, 0.5], "optB88-vdW": [-2.9, -0.2, 1.8], "RPBE": [-1.9, 0.7, 2.5], "range": [2.9, 2.4, 2.0], "range_without_RPBE": [1.9, 1.5, 1.3]}}, "from_the_gas": {"about": "Of an ideal gas that is trapped at every collision, and then either leaves or takes this step, on 15 sites a nm². It assumes a free way to where the path begins, which may be a ready hole in the layer, so the real chance may be orders of magnitude lower.", "collisions_per_site_and_s_at_10_Pa": [12000.0, 11000.0, 10000.0], "log10_chance_per_collision_if_the_way_in_is_free": {"rev-vdW-DF2": [0.0, -0.2, -0.6], "r²SCAN+rVV10": [0.0, 0.0, 0.0], "optB88-vdW": [0.0, -0.2, -0.7], "RPBE": [-13.0, -11.5, -10.4], "range": [13.0, 11.5, 10.4], "range_without_RPBE": [0.0, 0.2, 0.7]}}}, "in_rev-vdW-DF2": {"apart": {"HCOOH*": "O to 2 Mo; C to 3 Mo; O to 1 Mo", "HCO*": "C to 3 Mo; O to 2 Mo", "OH*": "O to 3 Mo"}, "along_the_path": {"before": {"eV_against_the_top_on_the_structures_mesh": -0.26, "parting_C2–O4_Å": 1.47, "bonded": "O to 2 Mo; C to 3 Mo; O to 1 Mo"}, "top": {"eV_against_the_top_on_the_structures_mesh": 0.0, "parting_C2–O4_Å": 1.87, "bonded": "O to 2 Mo; C to 3 Mo; O to 1 Mo"}, "after": {"eV_against_the_top_on_the_structures_mesh": -1.41, "parting_C2–O4_Å": 3.08, "bonded": "O to 2 Mo; C to 3 Mo; O to 3 Mo"}}, "at_the_top": {"bonds_to_the_slab_Å": {"O1–Mo(s)": [2.14, 2.15], "C2–Mo(s)": [2.31, 2.35, 2.46], "O4–Mo(s)": [2.09]}, "own_bonds_Å": {"O1–C2": 1.36, "C2–H3": 1.1, "O4–H5": 0.99}, "bader_charge_e": -1.22, "bader_charges_e": {"O1": -1.12, "C2": 0.28, "H3": 0.08, "O4": -1.0, "H5": 0.54}, "work_function_eV": {"the_layer_alone": 4.17, "with_it": 4.22}, "wavenumbers_cm-1": "369i 163 224 286 325 423 442 479 673 759 967 1027 1225 2989 3429", "to_the_nearest_spectators_Å": ["H5–I(l) 2.67", "C2–I(l) 3.36", "O4–I(l) 3.47"], "structure_Å": "O1 0.00 0.00 1.52; C2 1.34 -0.24 1.62; H3 1.60 -0.67 2.59; O4 1.98 1.44 2.12; H5 1.19 1.91 2.47; Mo(s) -0.01 -1.46 -0.04; Mo(s) -0.86 1.25 -0.01; Mo(s) 2.68 -1.21 0.01; Mo(s) 2.03 1.36 0.03; I(l) -1.29 2.91 2.48; I(l) 3.90 -2.31 2.29; I(l) 2.35 4.89 2.27"}}, "notes": ["In RPBE the reactant lies above the free molecule at this structure, so barriers and rates from that state mean little there."], "doubts": ["The barrier to getting through the layer from the gas has no estimate here, and may be what limits this step."], "run_times": ["a search for a fragment's layers with the learned potential PET-MAD (74 atoms): 528 s on 16 vCPUs (AMD EPYC).", "anneals by molecular dynamics, and relaxations with a learned potential, and not DFT (70 atoms): 91 s on one shared H100.", "relaxations with a learned potential, and not DFT (70 atoms): 1 s on one shared H100.", "rev-vdW-DF2 relaxation of a slab in our DFT code, 5 runs (70 atoms): 46 to 93 s each on 16 vCPUs (AMD EPYC).", "rev-vdW-DF2 single point on a slab in our DFT code, with a search for lower electronic states, 3 runs (70 to 75 atoms): 26 to 636 s each on 16 vCPUs (AMD EPYC, Intel Xeon).", "a search for a fragment's poses with the learned potential PET-MAD (69 atoms): 295 s on 16 vCPUs (AMD EPYC).", "a search for a step's saddles with the learned potential PET-MAD, 2 runs (69 to 75 atoms): 391 to 557 s each on 16 vCPUs (AMD EPYC).", "a search for a fragment's poses among spectators with the learned potential PET-MAD (75 atoms): 374 s on 16 vCPUs (Intel Xeon).", "rev-vdW-DF2 search for a saddle and its ends in our DFT code, with the learned potential PET-MAD choosing the steps (75 atoms): 1,008 s on 16 vCPUs (Intel Xeon).", "r²SCAN+rVV10 single point on a slab in our DFT code, with a search for lower electronic states, 2 runs (70 to 75 atoms): 207 to 388 s each on 16 vCPUs (AMD EPYC, Intel Xeon).", "optB88-vdW single point on a slab in our DFT code, with a search for lower electronic states, 2 runs (70 to 75 atoms): 42 to 87 s each on 16 vCPUs (AMD EPYC).", "RPBE single point on a slab in our DFT code, with a search for lower electronic states, 2 runs (70 to 75 atoms): 35 to 151 s each on 16 vCPUs (AMD EPYC, Intel Xeon).", "rev-vdW-DF2 force constants of an adsorbate by finite differences in our DFT code (75 atoms): 583 s on 16 vCPUs (Intel Xeon)."]}